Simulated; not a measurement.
{"formula": "SmCuSn", "space_group": "P6_3mc", "property": "surface energy and work function", "of": {"face": "(1 0 -1 0)", "termination": "CuSn, with 2 Sm at 1.31 Å beneath it as cut"}, "method": {"name": "r²SCAN on a slab", "program": "our DFT code", "known_error": "In our r²SCAN tests, work functions were 0.2 eV too low on average and up to 0.7 (37 faces of 16 crystals), and five elements' mean surface energies within 21% of measurement; compounds' are untested."}, "notes": ["The surface stress is rough: in our test on one face of a metal, it went from 0.8 to 1.9 N/m with the mesh and the thickness.", "The slab is bare and stoichiometric. A learned potential (PET-OMat) chose its cut and starting positions, from which r²SCAN relaxed it. A reconstruction may have been missed, and no other thickness was tried.", "The values leave out spin–orbit coupling.", "The remaining notes are on the crystal's structure and ground state.", "Sm is calculated as trivalent, with its 4f electrons held in the core, so their moment and levels are left out. Its PAW file is pslibrary's, regenerated with an added f projector that was set by agreement with VASP.", "The ground state's values with spin–orbit coupling are our DFT code's without it, plus the changes that VASP finds in r²SCAN, since our DFT code can't add it with our PAW files that hold 4f electrons in the core."], "structure": {"cell": {"a": 4.553, "c": 7.491}, "sites": [["Sm", "2a", 0, 0, 0], ["Cu", "2b", "1/3", "2/3", 0.1835], ["Sn", "2b", "1/3", "2/3", 0.7686]], "relaxed_in": "r²SCAN", "starting_structure": "a calculated one from the Materials Project", "slab": {"atoms": 24, "thickness_A": 15.8, "surface_cell": {"a": 4.55, "b": 7.49, "gamma": 90.0}}}, "values": {"surface_energy_J_per_m2": 1.52, "work_function_eV": 4.41, "tensile_surface_stress_averaged_over_directions_N_per_m": 0.3, "outer_atoms_move_out_from_slab_middle_A": {"Cu": -0.23, "Sn": 0.02}}, "ground_state": {"method": "r²SCAN", "program": "our DFT code", "energy_above_hull_meV_per_atom": 12, "magnetic_order_without_4f_moments": "none"}, "notes_on_the_results": {"notes": ["The cut breaks 11.7 Cu–Sn (2.70 Å), 11.7 Sm–Cu (2.97 to 3.54 Å) and 11.7 Sm–Sn (3.15 to 3.31 Å) bonds per nm², for the two new faces together.", "Another cut of this face gives 1.52 J/m².", "The remaining notes are on the crystal's structure and ground state.", "The crystal lies 12 meV per atom above another structure of this formula, one built by analogy with a form of SmAuSn, in space group F-43m."]}, "run_times": {"this_property": ["The learned potential PET-OMat, first guess at the structure, which DFT may not use (6 atoms): 7 s on 4 vCPUs (Intel Xeon).", "The learned potential PET-OMat, screening and relaxations of candidate slabs, 3 runs (at most 112 atoms): from 36 s (1 face) to 4.2 min (12 faces) on 16 vCPUs (AMD EPYC), summing to 6.2 min.", "Our DFT code, r²SCAN relaxation in a fixed cell, 6 runs (cell with vacuum): from 20 s (12 atoms, 64 k-points, 5 steps) to 2.5 min (60 atoms, 16 k-points, 6 steps) on 16 vCPUs (AMD EPYC), summing to 7.3 min.", "Our DFT code, r²SCAN single point, 6 runs: from 23 s (6 atoms, 1,296 k-points) to 5.9 min (12 atoms, 720 k-points) on 4 vCPUs, summing to 13 min.", "Our DFT code, r²SCAN single point, 5 runs: from 37 s (12 atoms, 756 k-points) to 5.3 min (60 atoms, 30 k-points, cell with vacuum) on 16 vCPUs (AMD EPYC), summing to 8.8 min.", "Together these used 6.8 vCPU-hours.", "These runs were for 6 cuts of its faces together."]}}